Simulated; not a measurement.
{"formula": "C9H21P", "space_group": "P-1", "property": "point defect", "of": {"defect": "H vacancy", "site": ["H", "2i", 0.2057, 0.4498, 0.4879]}, "method": {"name": "DD-RSH-CAM supercell at one k-point, with the atoms held where r²SCAN+rVV10 left them after a search in PBEsol, and corrected for its size", "program": "VASP 6.6.1, with our DFT code for the band gap and the permittivities, and pydefect 0.10.1 for the correction"}, "notes": ["The remaining notes are on the crystal's structure and ground state.", "In a crystal of molecules, the gap in r²SCAN+rVV10 was typically 35 to 45% narrower than by G₀W₀ in our tests."], "caution": "Some of these results are doubtful; see the notes after them.", "structure": {"cell": {"a": 5.468, "b": 7.825, "c": 11.693, "alpha": 95.89, "beta": 94.71, "gamma": 93.36}, "sites": [["C", "2i", 0.0079, 0.0949, 0.2414], ["C", "2i", 0.0288, 0.5384, 0.7519], ["C", "2i", 0.2216, 0.3258, 0.4367], ["C", "2i", 0.2255, 0.3823, 0.9109], ["C", "2i", 0.2385, 0.5419, 0.8469], ["C", "2i", 0.2491, 0.1015, 0.1844], ["C", "2i", 0.2559, 0.1855, 0.517], ["C", "2i", 0.2821, 0.9336, 0.1106], ["C", "2i", 0.4727, 0.2291, 0.6078], ["H", "2i", -0.0003, -0.0153, 0.2921], ["H", "2i", 0.0269, 0.4191, 0.6936], ["H", "2i", 0.0557, 0.3728, 0.9535], ["H", "2i", 0.0864, 0.1637, 0.559], ["H", "2i", 0.1484, 0.9298, 0.8245], ["H", "2i", 0.1494, 0.4636, 0.2112], ["H", "2i", 0.1392, 0.9101, 0.0386], ["H", "2i", 0.2057, 0.4498, 0.4879], ["H", "2i", 0.2356, 0.6579, 0.9078], ["H", "2i", 0.228, 0.2658, 0.8509], ["H", "2i", 0.2549, 0.2079, 0.1305], ["H", "2i", 0.2826, 0.0634, 0.4665], ["H", "2i", 0.2698, 0.8238, 0.161], ["H", "2i", 0.3798, 0.3826, 0.9764], ["H", "2i", 0.3843, 0.3419, 0.389], ["H", "2i", 0.4041, 0.129, 0.2505], ["H", "2i", 0.4146, 0.5532, 0.8088], ["H", "2i", 0.3564, 0.7546, 0.4335], ["H", "2i", 0.4604, 0.9352, 0.0749], ["H", "2i", 0.4501, 0.3495, 0.661], ["H", "2i", 0.4913, 0.1272, 0.6645], ["P", "2i", 0.0636, 0.7163, 0.6607]], "relaxed_in": "r²SCAN+rVV10", "starting_structure": "a measured one from the Crystallography Open Database"}, "values": {"host_band_gap_eV": 7.62, "stable_charges": [1, 0, -1], "transition_levels": [{"charges": "+1/0", "above_valence_band_eV": 1.83, "below_conduction_band_eV": 5.79}, {"charges": "0/-1", "above_valence_band_eV": 5.3, "below_conduction_band_eV": 2.32}]}, "ground_state": {"method": "r²SCAN+rVV10", "program": "our DFT code", "energy_above_hull_meV_per_atom": 45, "magnetic_order": "none"}, "notes_on_the_results": {"notes": ["Charges from +3 to −1 were calculated, in a supercell of 124 atoms whose images lie 9.3 Å apart. There, at one mean-value k-point, away from Γ, VASP relaxed eleven defect structures with PBEsol, and then, with r²SCAN+rVV10, the best at each charge that the defect held. A relaxation stops, often at its first step in the second functional, once it is predicted to gain under 4 meV more in the first or 8 meV in the second, and that gain is counted. One that runs out of steps may have up to 50 meV left. The size correction (after Kumagai and Oba) uses a static permittivity of 2.5 to 2.7 by axis. Of two sites it is on the one that is lowest at a charge of +1, by 1.43 eV in PBEsol. Its other charges were started only there, and on another site its levels may differ. Of the 21 sites that H has, only three were calculated.", "VASP then ran DD-RSH-CAM on three of the defect's structures and on the perfect cell, with the atoms held. Those are the states that were stable in r²SCAN or might become so, and the hybrid hasn't tested any other charge. The valence-band top is the perfect cell's highest level, moved by r²SCAN's step from its k-point to the true top, and the gap of 7.6 eV is DD-RSH-CAM's by our DFT code. DD-RSH-CAM's share of exact exchange falls from 100% at short range to 39% at long range, which is the inverse of the crystal's electronic permittivity, and is half way between at 0.4 Å.", "As the Fermi level rises through the gap, the defect's charge goes from +1 to 0, then −1. (+1/0) lies 1.83 eV above the valence-band top and 5.79 eV below the conduction-band bottom. (0/−1) lies 5.30 eV above the valence-band top and 2.32 eV below the conduction-band bottom.", "Counting from the valence-band top, the study from r²SCAN+rVV10's energies, in HSE06's gap of 5.6 eV, has (+1/0) at 0.73 eV; (0/−1) at 3.89 eV. That puts (+1/0) 4.88 eV and (0/−1) 1.73 eV below HSE06's conduction-band bottom.", "At a charge of +1, one H atom nearby moves 1.8 Å, into the empty site (so that the vacancy is then on that atom's site), and then has 1 C at 1.10 Å. At a charge of 0, with one unpaired electron and 73% of the atoms' spin on one C, one H atom nearby moves 1.5 Å, into the empty site (so that the vacancy is then on that atom's site), and then has 1 C at 1.09 Å. At a charge of −1, its nearest C (at first 1.10 Å away) moves about 0.1 Å outwards.", "At a charge of +1, DD-RSH-CAM leaves a force of 1.5 eV/Å, net of any in the perfect cell, on an atom, so that state might gain up to some tenths of an eV by relaxing.", "It didn't settle on every site, so a lower one may have been missed.", "At a charge of +1 and 0 the vacancy has moved from the site that is named to a neighbouring one, which may be of another kind. Only the nearest neighbours are listed, so longer bonds may be left out.", "The remaining notes are on the crystal's structure and ground state.", "Its volume ends 7% smaller than in the measured structure from which it began. The calculation leaves out thermal and zero-point expansion."], "on_the_method": {"known_error": "This sort of defect wasn't checked systematically, but donors' levels deeper than 0.1 eV were 0.4 eV from measured ones on average, and anion vacancies' 0.2 eV."}}, "run_times": {"this_property": ["Our DFT code, r²SCAN DFPT permittivity and Born charges with their ground state (62 atoms, 20 k-points, further k-points of its own for the field's response): 24 s on 16 vCPUs (Intel Xeon).", "Our DFT code, RPA@r²SCAN dielectric matrix at one q-point with its ground state (62 atoms, 2 k-points, 2,064 empty bands, 150 eV screening cutoff): 2.8 min on 16 vCPUs (Intel Xeon).", "Our DFT code, DD-RSH-CAM single point (62 atoms, 12 k-points): 2.4 min on 16 vCPUs (Intel Xeon).", "Our DFT code, DD-RSH-CAM's screened stand-in single point with band energies (62 atoms, 12 k-points, bands at 3 k-points): 3.1 min on 16 vCPUs (Intel Xeon).", "Our DFT code, r²SCAN single point, 2 runs (62 atoms): 4 s (20 k-points) and 12 s (80 k-points) on 16 vCPUs (AMD EPYC).", "Our DFT code, r²SCAN single point with band energies, 4 runs (62 atoms): from 7 s (50 k-points, bands at 4 k-points) to 16 s (20 k-points, bands at 107 k-points) on 16 vCPUs (AMD EPYC), summing to 45 s.", "Our DFT code, HSE06 single point with band energies (62 atoms, 12 k-points, bands at 3 k-points): 3.7 min on 16 vCPUs (Intel Xeon).", "Our DFT code, r²SCAN DFPT Γ-point phonons, permittivity and Born charges with their ground state (62 atoms, 20 k-points, further k-points of its own for the field's response): 2.5 min on 16 vCPUs (Intel Xeon).", "pydefect, finite-size charge corrections, 12 runs: 2 to 3 s each on 4 vCPUs (AMD EPYC), summing to 30 s.", "Its runs, timed or not, include those on the perfect crystal, and the semilocal search for the defect's structures."]}}